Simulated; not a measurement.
{"formula": "Co2ZnGa2", "space_group": "P4/mbm", "property": "magnetic ground state among collinear orders", "method": {"name": "r²SCAN", "program": "dft", "known_error": "On metals of V to Ni other than oxides and halides in our tests, it told rightly whether a magnet has a net moment or is an antiferromagnet in 82 of 96, made strong magnets' net moments 14% too large on average, and gave moments to 13 of 22 that have no magnetic order. Its competing phases and elements may have used any of our builds. Put on one zero, their energies agreed within 0.13 meV per atom in nine of ten, but about one magnetic run in fifty ended in another state."}, "notes": ["The moments are spins alone, and a site's is that within a sphere whose radius is about 0.4 of its atom's shortest bond.", "Moments that are too large can reverse the polarisation's sign, as they do in iron.", "r²SCAN puts the magnetic metals Cr, Fe and Co too low in energy beside many of their compounds, so one that has been made can seem unstable, most of all where that element is among its competing phases.", "In our tests r²SCAN made most magnetic metals' net moments too large, a few by over half. A weak moment can be several times too large, and even a large one may not be real."], "caution": "Some of these results are doubtful; see the notes after them.", "values": {"magnetic_order": "ferromagnetic", "kind_of_order_is_decided_in_this_method": true, "net_moment_μB_per_formula_unit": 1.75, "magnetisation_T": 0.32, "site_moments_μB": {"Co": 0.96}, "spin_polarisation_at_fermi_level_percent": -4, "list_of_orders": [{"order": "parallel spins", "energy_meV_per_magnetic_atom": 0}, {"order": "spins opposed in none of the Co–Co pairs at 2.72 Å, none at 3.08 Å, half at 3.49 Å and all at 4.94 Å", "energy_meV_per_magnetic_atom": 21}, {"order": "spins opposed in none of the Co–Co pairs at 2.72 Å, half at 3.08 Å, none at 3.49 Å and none at 4.94 Å", "energy_meV_per_magnetic_atom": 38}, {"order": "spins opposed in none of the Co–Co pairs at 2.72 Å, none at 3.08 Å, all at 3.49 Å and none at 4.94 Å", "energy_meV_per_magnetic_atom": 44}, {"order": "spins opposed in all of the Co–Co pairs at 2.72 Å, none at 3.08 Å, half at 3.49 Å and none at 4.94 Å", "energy_meV_per_magnetic_atom": 52}]}, "structure": {"cell": {"a": 6.471, "c": 3.083}, "sites": [["Co", "4g", 0.1484, 0.6484, 0], ["Zn", "2a", 0, 0, 0], ["Ga", "4h", 0.3503, 0.8503, 0.5]], "relaxed_in": "r²SCAN", "starting_structure": "a calculated one from the Alexandria database"}, "ground_state": {"method": "r²SCAN", "program": "dft", "energy_above_hull_meV_per_atom": 93}, "notes_on_the_results": {"notes": ["By their coarse meshes of k-points, the list's energies can be several meV off.", "The polarisation is averaged over about 0.1 eV, and is negative since it favours the minority spin.", "This is the lowest state found from 17 collinear starts. The list's distances and energies, per Co, are from rougher runs with fewer k-points, on the structure relaxed from parallel spins. With the two compared states relaxed and with the full k-points, the best other state lies 17.2 meV per Co higher. The list leaves out further states, from +68 up."]}}